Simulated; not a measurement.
{"formula": "Ti5MnIr4", "space_group": "P4/mmm", "property": "plasma frequency and Fermi velocity", "method": {"name": "r²SCAN", "program": "The DFT code and BoltzTraP2 26.3.1", "known_error": "In our tests on 28 metals, its plasma frequencies missed the measured ones by 13% in the median and were mostly too high, most of all in the magnets Fe and FeSn, at 1.7 and 2.6 times the measured."}, "notes": ["BoltzTraP2 interpolated the bands from 952 irreducible k-points. The sums over the Fermi surface are at 300 K, without spin–orbit coupling. The plasma frequency is Drude's, unscreened. All electrons are taken to have one mean free path λ, which isn't calculated. Correlations that make electrons heavier are left out."], "structure": {"cell": {"a": 2.971, "c": 16.401}, "sites": [["Ti", "1a", 0, 0, 0], ["Ti", "2g", 0, 0, 0.2093], ["Ti", "2g", 0, 0, 0.4128], ["Mn", "1d", 0.5, 0.5, 0.5], ["Ir", "2h", 0.5, 0.5, 0.1102], ["Ir", "2h", 0.5, 0.5, 0.3112]], "relaxed_in": "r²SCAN", "starting_structure": "a calculated one from the Alexandria database"}, "values": {"plasma_frequency_eV": 3.49, "rms_fermi_velocity_1e5_m_per_s": 3.71, "resistivity_times_mean_free_path_1e-16_ohm_m2": 17.0, "lowest_plasma_frequency_eV": 2.38, "highest_plasma_frequency_eV": 3.93, "resistivity_times_mean_free_path_along_best_axis_1e-16_ohm_m2": 13.7, "resistivity_times_mean_free_path_along_worst_axis_1e-16_ohm_m2": 32.6}, "ground_state": {"method": "r²SCAN", "program": "dft", "energy_above_hull_meV_per_atom": 36, "magnetic_order": "none"}, "notes_on_the_results": {"notes": ["The plasma frequency is 3.93 eV in the ab plane and 2.38 along c, with a root mean square of 3.49. On their own k-mesh, these sums have 0.49 states per eV and atom at the Fermi level.", "The resistivity times λ is 13.7 × 10⁻¹⁶ Ω m² in the ab plane and 32.6 along c, with a harmonic mean of 17.0."]}, "run_times": {"this_property": ["r²SCAN single point with band energies (10 atoms, 507 k-points, bands at 63 k-points): 13 s on 4 vCPUs (AMD EPYC).", "r²SCAN single point with band energies, 6 runs (10 atoms, 507 k-points): from 9 s (bands at 156 k-points) to 21 s (bands at 952 k-points) on 16 vCPUs (AMD EPYC), summing to 83 s.", "BoltzTraP2, band interpolation and Boltzmann transport, 4 runs (10 atoms): from 5 s (11 bands, 63 irreducible k-points) to 10 s (13 bands, 952 irreducible k-points) on 4 vCPUs, summing to 28 s.", "Together these used 25 vCPU-minutes."]}}